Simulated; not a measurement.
{"formula": "Ag2Te4O11", "space_group": "P-1", "property": "electric field gradients and quadrupole couplings", "method": {"name": "r²SCAN", "program": "dft", "known_error": "In our tests on 74 crystals, 83 quadrupole couplings of various elements lay typically 10% from the measured ones, and within 25% four times in five, though small ones can be far off."}, "notes": ["The gradients are for atoms at rest. Vzz is the tensor's principal value of largest size. A coupling is the size of eQVzz/h, for the isotope's tabulated quadrupole moment Q (Stone, IAEA, INDC(NDS)-0833, 2021). A site's number counts its element's sites in the structure's order.", "Spin–orbit coupling is left out, which can move the gradients at and beside Te. In our tests it moved some heavy elements' by next to nothing, and Bi's in Bi₂Se₃ by over half.", "The remaining notes are on the crystal's structure and ground state.", "r²SCAN puts Cu's and Ag's filled d levels too high, so such a compound's gap is typically 0.8 to 1.5 eV too narrow, and can close."], "caution": "Some of these results are doubtful; see the notes after them.", "structure": {"cell": {"a": 7.303, "b": 7.401, "c": 9.671, "alpha": 95.39, "beta": 93.33, "gamma": 119.51}, "sites": [["Ag", "2i", 0.0106, 0.3239, 0.1489], ["Ag", "2i", 0.2302, 0.2207, 0.4883], ["Te", "2i", -0.0041, 0.181, 0.8285], ["Te", "2i", 0.2247, 0.7145, 0.4985], ["Te", "2i", 0.4862, 0.6876, 0.8102], ["Te", "2i", 0.4892, 0.1921, 0.8135], ["O", "2i", 0.0592, 0.8013, 0.3625], ["O", "2i", 0.079, 0.4402, 0.3991], ["O", "2i", 0.2048, 0.1067, 0.7412], ["O", "2i", 0.2151, 0.5031, 0.8612], ["O", "2i", 0.2324, 0.1339, 0.235], ["O", "2i", 0.2297, 0.7325, 0.123], ["O", "2i", 0.3866, 0.8908, 0.7995], ["O", "2i", 0.3923, 0.1825, 0.9971], ["O", "2i", 0.3938, 0.5932, 0.6152], ["O", "2i", 0.4109, 0.5079, 0.1687], ["O", "2i", 0.4656, 0.8118, 0.3811]], "relaxed_in": "r²SCAN", "starting_structure": "a calculated one from the Materials Project"}, "values": {"sites": {"Ag1": {"Vzz_1e21_V_per_m2": -4.4, "asymmetry": 0.37}, "Ag2": {"Vzz_1e21_V_per_m2": 4.21, "asymmetry": 0.91}, "Te1": {"Vzz_1e21_V_per_m2": -47.3, "asymmetry": 0.16}, "Te2": {"Vzz_1e21_V_per_m2": -53.8, "asymmetry": 0.13}, "Te3": {"Vzz_1e21_V_per_m2": 11.6, "asymmetry": 0.33}, "Te4": {"Vzz_1e21_V_per_m2": -10.8, "asymmetry": 0.67}, "O1": {"Vzz_1e21_V_per_m2": 13.9, "asymmetry": 0.43, "Vzz_axis": "towards a neighbouring Te", "isotope": "17O", "quadrupole_coupling_size_MHz": 8.62, "highest_NQR_line_MHz": 2.5}, "O2": {"Vzz_1e21_V_per_m2": 10.7, "asymmetry": 0.43, "Vzz_axis": "towards a neighbouring Te", "isotope": "17O", "quadrupole_coupling_size_MHz": 6.62, "highest_NQR_line_MHz": 1.92}, "O3": {"Vzz_1e21_V_per_m2": 12.6, "asymmetry": 0.56, "Vzz_axis": "at 16° to its shortest bond (to Te)", "isotope": "17O", "quadrupole_coupling_size_MHz": 7.83, "highest_NQR_line_MHz": 2.23}, "O4": {"Vzz_1e21_V_per_m2": 14.4, "asymmetry": 0.48, "Vzz_axis": "at 13° to its shortest bond (to Te)", "isotope": "17O", "quadrupole_coupling_size_MHz": 8.89, "highest_NQR_line_MHz": 2.56}, "O5": {"Vzz_1e21_V_per_m2": 12.6, "asymmetry": 0.53, "Vzz_axis": "towards a neighbouring Te", "isotope": "17O", "quadrupole_coupling_size_MHz": 7.81, "highest_NQR_line_MHz": 2.23}, "O6": {"Vzz_1e21_V_per_m2": 14.6, "asymmetry": 0.27, "Vzz_axis": "towards a neighbouring Te", "isotope": "17O", "quadrupole_coupling_size_MHz": 9.05, "highest_NQR_line_MHz": 2.67}, "O7": {"Vzz_1e21_V_per_m2": 14.7, "asymmetry": 0.52, "Vzz_axis": "along b", "isotope": "17O", "quadrupole_coupling_size_MHz": 9.07, "highest_NQR_line_MHz": 2.6}, "O8": {"Vzz_1e21_V_per_m2": 14.8, "asymmetry": 0.6, "Vzz_axis": "at 21° to its shortest bond (to Te)", "isotope": "17O", "quadrupole_coupling_size_MHz": 9.14, "highest_NQR_line_MHz": 2.58}, "O9": {"Vzz_1e21_V_per_m2": 12.0, "asymmetry": 0.62, "Vzz_axis": "towards a neighbouring Te", "isotope": "17O", "quadrupole_coupling_size_MHz": 7.43, "highest_NQR_line_MHz": 2.09}, "O10": {"Vzz_1e21_V_per_m2": 14.8, "asymmetry": 0.6, "Vzz_axis": "along b", "isotope": "17O", "quadrupole_coupling_size_MHz": 9.19, "highest_NQR_line_MHz": 2.6}, "O11": {"Vzz_1e21_V_per_m2": 13.7, "asymmetry": 0.43, "Vzz_axis": "at 15° to its shortest bond (to Te)", "isotope": "17O", "quadrupole_coupling_size_MHz": 8.45, "highest_NQR_line_MHz": 2.45}}}, "ground_state": {"method": "r²SCAN", "program": "dft", "energy_above_hull_meV_per_atom": 0, "magnetic_order": "none"}, "notes_on_the_results": {"notes": ["By Löwdin's projections, O10's p orbital along the axis of Vzz holds 1.44 electrons, and the two across it 1.83 each on average; O7's p orbital along the axis of Vzz holds 1.45 electrons, and the two across it 1.83 each on average; O8's p orbital along the axis of Vzz holds 1.43 electrons, and the two across it 1.82 each on average. These counts move charge from anions to cations, so they compare only between sites with like neighbours, and to about 0.03 electron. In our tests such counts followed large changes of a gradient, but not always those of about 10%.", "Where the asymmetry is near 1, Vzz's sign and axis say little."]}, "run_times": {"this_property": ["r²SCAN single point with electric field gradients (34 atoms, 100 k-points): 24 s on 16 vCPUs (AMD EPYC).", "r²SCAN single point (34 atoms, 100 k-points): 36 s on 16 vCPUs (AMD EPYC).", "Together these used 16 vCPU-minutes."]}}